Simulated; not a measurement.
{"formula": "LiIn2PaTe4", "space_group": "P2/m", "property": "orbital make-up of the electronic states", "method": {"name": "r²SCAN+rVV10, with Löwdin's projections of the states", "program": "our DFT code", "known_error": "In our tests on 61 crystals, our DFT code and VASP agreed within 0.05 eV on a centre and 1 point on a share nine times in ten, but another choice of orbitals often changes a share by 10 to 60% of itself, and typically moves a centre by 0.1 eV, or by 0.3 for an early metal's d and 0.7 for a metal's p."}, "notes": ["Our DFT code projects the states on free atoms' orbitals, made orthogonal by Löwdin's method, and our own script averages over energy, so counts and shares are approximate.", "A shell's centre is the mean energy of the middle 80% of its filled states, over all its element's atoms, and its marks are the means around their 10% and 90% points. Its count includes its share of the bonds, so a formally empty shell has one too.", "Energies are from the Fermi level, and states are counted down to −12 eV, or −17 for In 5s, In 5p, Pa 6d, Te 5s and Te 5p. A shell may have gaps between its marks, so its centre is a mean and needn't be a level. Weight in a distant band can pull a mark far out, and the centre too.", "In reality the 5f states of Pa are much changed by spin–orbit coupling and by correlation, which are left out, so their figures are only a rough guide.", "Densities of states are of both spins, and are converged to about 5%, except beside narrow peaks and in dips. Those at the Fermi level are averaged over about 0.1 eV, so beside a steep edge they take in its tail.", "The rest of the states lies in shells that aren't named, such as most elements' outer s, or in no orbital, as between the atoms. Most metals' empty p shells aren't projected on, so their neighbours' counts and shares take in part of that weight.", "The d shell of Pa is wide enough to take in part of the neighbours' states, so its weight in the filled states and at the Fermi level can be too high.", "These states are calculated without spin–orbit coupling, which would split In 5p and Te 5p.", "The remaining notes are on the crystal's structure and ground state.", "Few compounds of Pa have been made, so a missing competing phase is likelier than usual.", "DFT can miss strong correlation in the 5f bands of protactinium, so the real states at the Fermi level may be quite different."], "caution": "The crystal's structure or ground state is in some doubt; see the notes after the results.", "structure": {"cell": {"a": 7.301, "b": 4.388, "c": 8.31, "beta": 107.1}, "sites": [["Li", "1a", 0, 0, 0], ["In", "1f", 0, 0.5, 0.5], ["In", "1g", 0.5, 0, 0.5], ["Pa", "1e", 0.5, 0.5, 0], ["Te", "2m", 0.2618, 0, 0.7792], ["Te", "2n", 0.2525, 0.5, 0.2211]], "relaxed_in": "r²SCAN+rVV10", "starting_structure": "a calculated one from the Alexandria database"}, "values": {"filled_shells": {"In 5s": {"electrons_per_atom": 1.8, "centre_eV": -3.7, "lower_mark_eV": -6.0, "upper_mark_eV": -0.7}, "In 5p": {"electrons_per_atom": 1.2, "centre_eV": null, "lower_mark_eV": null, "upper_mark_eV": -1.8}, "Pa 6d": {"electrons_per_atom": 2.9, "centre_eV": null, "lower_mark_eV": null, "upper_mark_eV": -1.1}, "Pa 5f": {"electrons_per_atom": 1.7, "centre_eV": -1.53, "lower_mark_eV": -3.3, "upper_mark_eV": -0.4}, "Te 5s": {"electrons_per_atom": 1.7, "centre_eV": -11.12, "lower_mark_eV": -11.7, "upper_mark_eV": -9.0}, "Te 5p": {"electrons_per_atom": 4.3, "centre_eV": -2.69, "lower_mark_eV": -4.7, "upper_mark_eV": -1.2}}, "states_at_the_fermi_level_per_eV_per_atom": 0.15, "mean_states_per_eV_per_atom_in_ranges_from_the_fermi_level": {"−1.5 to 0 eV": 0.45, "−0.3 to 0 eV": 0.12, "0 to 0.3 eV": 1.03, "0 to 1.5 eV": 1.2}, "shares_at_the_fermi_level_percent": {"Pa 5f": 84, "Pa 6d": 6, "Te 5p": 3, "In 5p": 3, "In 5s": 3, "the rest": 1}, "states_at_the_fermi_level_per_eV_per_atom_of_its_element": {"In 5s": 0.015, "In 5p": 0.019, "Pa 6d": 0.068, "Pa 5f": 0.99, "Te 5s": 0.001, "Te 5p": 0.01}}, "ground_state": {"method": "r²SCAN+rVV10", "program": "our DFT code", "energy_above_hull_meV_per_atom": 94, "magnetic_order": "none"}, "notes_on_the_results": {"notes": ["Part of In 5p lies far down, among the s bands, which pull its lower mark down to −11.2 eV, and can pull its centre too, which comes out at −4.53 eV, so neither is given as a value.", "Part of Pa 6d lies far down, among the s bands, which pull its lower mark down to −10.9 eV, and can pull its centre too, which comes out at −3.84 eV, so neither is given as a value.", "Within 1.5 eV of the Fermi level the density of states, per eV and atom and averaged over about 0.1 eV, is highest (2.23) at +0.45 eV. It stays above half of that from +0.18 to +0.97 eV. Within 1.5 eV of the Fermi level it is lowest (0.097) at −0.10 eV.", "The remaining notes are on the crystal's structure and ground state.", "The ground state's bands, in r²SCAN+rVV10, touch or overlap only slightly, and that functional can close a real gap.", "Spin–orbit coupling takes the ground state's density of states at the Fermi level from 0.15 to 0.56 per eV per atom. So large a change may come from a sharp peak, and is then unreliable."]}, "run_times": {"this_property": ["Our DFT code, r²SCAN+rVV10 single point with density of states (8 atoms, 200 k-points, 1,350-point k-mesh for the density of states): 66 s on 16 vCPUs (Intel Xeon)."]}}